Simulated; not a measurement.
{"step": "SiH2Cl2* → SiH2Cl* + Cl*", "covered_by": "Me-amd*, 5 in the cell, or 3.2 a nm²", "abbreviations": {"Me-amd": "N,N'-dimethylacetamidinate, C4H9N2"}, "face": "CoSi(100)", "about": "Part of a network of reactions for the thermal atomic layer deposition of CoSi on itself. The slab was cut from the crystal at rev-vdW-DF2's lattice (a = 4.419 Å), and is 7.5 Å thick, with its lowest 50% of atoms held and Co and Si outermost. In rev-vdW-DF2 it had the lowest surface energy, by only 1 to 3%, of 29 endings of 6 low-index faces that aren't polar, each in its smallest cell, at chemical potentials midway between those of the film's equilibria with its two neighbouring solids. In rev-vdW-DF2's tests of this slab with Cl, CO and an adatom, a finer k-mesh than the energies' moved an energy of adsorption by up to 0.008 eV (0.5%), a wider cell (where the site was the same) by 0.005 eV (0.3%), and more held layers by 0.01 eV (0.7%), where the percentages are of those energies' mean size. The clean slab has no moment in rev-vdW-DF2, but r²SCAN+rVV10 has a magnetic state that is 20 meV an atom lower, which isn't used.", "method": "Plane-wave PAW DFT in our DFT code. rev-vdW-DF2 made the structures and vibrations, from starts that learned potentials proposed, and r²SCAN+rVV10, optB88-vdW and RPBE are single points on those structures. optB88-vdW is close kin to rev-vdW-DF2, so their agreement shows little. RPBE has no dispersion, so it binds large fragments too weakly, to the slab and to each other. A star marks what is adsorbed. Energies are electronic, with no zero-point energy unless they say so. PET-MAD ran with D3 dispersion. The slab is Co64Si64, with its lowest 64 atoms held, in a cell of 1.56 nm² by 25 Å, with a dipole correction. Its k-mesh is 2×2 shifted for structures and 2×2 shifted for energies, which are extrapolated from a Gaussian smearing of 0.2 eV. Each energy had a search for lower electronic states. rev-vdW-DF2's also tested for a magnet, and the other methods have spin only where it found one. In a bond or a structure the slab's atoms are marked (s) and the layer's (l), and z is from the slab's highest atom under the layer alone. Atoms count as bonded within 1.22 times the sum of their covalent radii plus 0.1 Å, and hollows of different stacking aren't told apart. Wavenumbers are with the slab held still, so by the reduced mass the stretch of a bond to one of its atoms is too low, by up to about half where that atom is much the lighter. The layer is held still too, so the stretch of a heavy atom's bond to one of its light atoms can be several times too low. The layer's copies are spectators, and whatever the equation names is added to them. Every structure has that same count, which stay whole on the slab but are arranged anew, and its energy is taken against the layer alone, as its own search arranged it, which needn't be the lowest way. What is added can squeeze the spectators into the rest of a small cell, which can cost more than on a wide face at this coverage. Only a metal atom that is added, bare or in a complex, may bond to spectators, and not if one of its ligands is their like. Any other bond to one counts as another species, and so as another step. Whether such a layer would form, or last at a process's temperature, isn't tested here. Each reactant and product is at its lowest found, in a cell of its own with the whole layer. But SiH2Cl2* was sought by landing the free molecule, so a lower form may lie behind a barrier. A path may pass through such a form, and the values still count from the given one.", "the_layer_alone_in_rev-vdW-DF2": {"copies_by_their_bonds": {"N to 1 Co; N to 1 Si": 5}}, "search": "The learned potential PET-MAD began 18 scans and 40 guesses with the bonds half made, tried tops in 64 further arrangements of the spectators, and refined the lowest. DFT tried 1 of its lowest paths, and a lower one may exist. Moves between sites, of the spectators too, are taken to be faster than the step.", "known_errors": ["Against 15 barriers of small molecules on Ru, Rh, Ir and NiAl, derived from measurements (three are those of functionals that match molecular beams, one of them RPBE), the mean absolute error was 0.41 eV (46% of the mean size) in rev-vdW-DF2, 0.50 (55%) in r²SCAN+rVV10, 0.35 (39%) in optB88-vdW and 0.16 (18%) in RPBE. On average rev-vdW-DF2 put the 7 from the gas 0.56 eV (77%) too low, the 5 splittings on the surface 0.29 eV (31%) too low and the 3 recombinations 0.28 eV (22%) too high. In rev-vdW-DF2, 29 differences between them of over 0.2 eV (0.87 on average) were 58% off, and 86% had the right sign. So rev-vdW-DF2 missed our pass mark (0.2 eV and 25%, with differences under 50% off and 85% right in sign). RPBE met it. Trends between faces are barely tested. No measured case had a halogen, a precursor or a large ligand, or was on Mo or a silicide.", "That check is of clean faces. Among spectators only two values were checked, water's binding among O on Ru and CO's barrier to burning among O on Rh (with 0.44 of a layer, against the measured 0.5), and the mean absolute error was 0.18 eV (20% of the mean size) in rev-vdW-DF2, 0.33 (37%) in r²SCAN+rVV10, 0.18 (21%) in optB88-vdW and 0.27 (30%) in RPBE. These are too few for a pass.", "A lower arrangement may exist. A fragment that is no step's reactant has seldom had such a start.", "Of 161 random states and tops on covered faces, a search twice as long from another seed found one lower by over 0.1 eV for 29 (18%), by 1.12 eV at most, and only a higher one for 25. It found one for 1 of the 2 that had none.", "In 14 random cases with no spin in the narrower cells, VASP's r²SCAN+rVV10 gave the saddles' heights over their two ends within 0.008 eV of this program's on average (1.0% of their mean size), and 0.04 eV at worst."], "outcome": "The top is a saddle that was converged on DFT's forces, with a negative curvature along its mode. DFT relaxations from its two sides gave the structures before and after it. Those could stop at 0.05 eV/Å, so either may be a shelf and no true minimum.", "top_above_the_reactants_eV": {"covered": {"rev-vdW-DF2": 0.37, "r²SCAN+rVV10": 0.21, "optB88-vdW": 0.47, "RPBE": 1.92, "range": "1.71 eV, 230% of their mean size (0.26 eV without RPBE)"}, "clean": {"rev-vdW-DF2": 0.42, "r²SCAN+rVV10": 0.46, "optB88-vdW": 0.41, "RPBE": 0.38}}, "top_above_the_free_molecule_eV": {"covered": {"rev-vdW-DF2": -0.07, "r²SCAN+rVV10": -0.27, "optB88-vdW": -0.13, "RPBE": 2.14, "range": "2.41 eV, 369% of their mean size (0.20 eV without RPBE)", "signs": "differ, but only by RPBE's"}, "clean": {"rev-vdW-DF2": -1.24, "r²SCAN+rVV10": -1.42, "optB88-vdW": -1.19, "RPBE": -0.34}}, "top_above_the_products_eV": {"covered": {"rev-vdW-DF2": 1.24, "r²SCAN+rVV10": 1.27, "optB88-vdW": 1.3, "RPBE": 1.5, "range": "0.26 eV, 20% of their mean size (0.06 eV without RPBE)"}, "clean": {"rev-vdW-DF2": 0.62, "r²SCAN+rVV10": 0.74, "optB88-vdW": 0.48, "RPBE": 0.43}}, "reaction_energy_eV": {"covered": {"rev-vdW-DF2": -0.87, "r²SCAN+rVV10": -1.06, "optB88-vdW": -0.83, "RPBE": 0.41, "range": "1.47 eV, 185% of their mean size (0.23 eV without RPBE)", "signs": "differ, but only by RPBE's"}, "clean": {"rev-vdW-DF2": -0.2, "r²SCAN+rVV10": -0.28, "optB88-vdW": -0.08, "RPBE": -0.05}}, "rise_of_the_top_from_the_clean_face_eV": {"rev-vdW-DF2": 1.17, "r²SCAN+rVV10": 1.15, "optB88-vdW": 1.07, "RPBE": 2.48, "range": "1.41 eV, 96% of their mean size (0.10 eV without RPBE)", "signs": "agree"}, "rates": {"about": "By transition-state theory, at kT/h over the highest in free energy of the top and the two sides, with no tunnelling, diffusion or count of equivalent paths. Where two fragments meet, a constant is per site, and is to be multiplied by both coverages. The adsorbate's atoms vibrate harmonically on a rigid slab, with imaginary modes and those under 50 cm⁻¹ raised to that, which understates the entropy of what is loosely bound. They leave out the layer's own vibrations and the entropy of its arrangements.", "°C": [200, 300, 400], "forward": {"rev-vdW-DF2_zero_point_change_to_the_top_eV": -0.01, "rev-vdW-DF2_prefactor_over_the_top_at_300_°C_per_s": "3.8e+10", "log10_rate_constant_per_s": {"rev-vdW-DF2": [6.7, 7.4, 7.9], "r²SCAN+rVV10": [8.4, 8.8, 9.0], "optB88-vdW": [5.7, 6.6, 7.1], "RPBE": [-9.7, -6.2, -3.7], "range": [18.1, 15.0, 12.7], "range_without_RPBE": [2.7, 2.2, 1.9]}}, "backward": {"rev-vdW-DF2_zero_point_change_to_the_top_eV": 0.0, "rev-vdW-DF2_prefactor_over_the_top_at_300_°C_per_s": "2.0e+12", "log10_rate_constant_per_s": {"rev-vdW-DF2": [-0.9, 1.4, 3.0], "r²SCAN+rVV10": [-1.3, 1.1, 2.7], "optB88-vdW": [-1.6, 0.8, 2.6], "RPBE": [-3.7, -0.9, 1.0], "range": [2.8, 2.3, 2.0], "range_without_RPBE": [0.7, 0.6, 0.4]}}, "from_the_gas": {"about": "Of an ideal gas that is trapped at every collision, and then either leaves or takes this step, on 15 sites a nm². It assumes a free way to where the path begins, which may be a ready hole in the layer, so the real chance may be orders of magnitude lower.", "collisions_per_site_and_s_at_10_Pa": [8000.0, 7300.0, 6700.0], "log10_chance_per_collision_if_the_way_in_is_free": {"rev-vdW-DF2": [-5.0, -4.9, -4.9], "r²SCAN+rVV10": [-2.9, -3.2, -3.4], "optB88-vdW": [-4.4, -4.4, -4.5], "RPBE": [-28.5, -24.4, -21.4], "range": [25.6, 21.2, 18.0], "range_without_RPBE": [2.1, 1.7, 1.5]}}}, "in_rev-vdW-DF2": {"apart": {"SiH2Cl2*": "it lies clear of the slab", "Cl*": "Cl to 1 Co", "SiH2Cl*": "Si to 1 Co"}, "along_the_path": {"before": {"eV_against_the_top_on_the_structures_mesh": -0.04, "parting_Si2–Cl5_Å": 2.35, "bonded": "Cl to 1 Co (×2); Si to 1 Co"}, "top": {"eV_against_the_top_on_the_structures_mesh": 0.0, "parting_Si2–Cl5_Å": 2.52, "bonded": "Si to 1 Co; Cl to 1 Co"}, "after": {"eV_against_the_top_on_the_structures_mesh": -0.22, "parting_Si2–Cl5_Å": 3.16, "bonded": "Si to 1 Co; Cl to 1 Co"}}, "at_the_top": {"bonds_to_the_slab_Å": {"Si2–Co(s)": [2.29], "Cl5–Co(s)": [2.28]}, "own_bonds_Å": {"Cl1–Si2": 2.26, "Si2–H3": 1.5, "Si2–H4": 1.49, "Si2–Cl5": 2.52}, "bader_charge_e": -0.73, "bader_charges_e": {"Cl1": -0.7, "Si2": 1.9, "H3": -0.66, "H4": -0.64, "Cl5": -0.62}, "work_function_eV": {"the_layer_alone": 2.56, "with_it": 3.03}, "wavenumbers_cm-1": "54i 115 121 134 188 207 226 275 323 499 766 872 918 2089 2108", "to_the_nearest_spectators_Å": ["Cl5–H(l) 2.56", "Cl1–H(l) 2.69", "Cl1–C(l) 2.99"], "structure_Å": "Cl1 0.00 0.00 2.54; Si2 -1.55 -1.58 2.09; H3 -0.81 -2.73 2.71; H4 -2.42 -1.04 3.19; Cl5 -3.57 -3.06 1.91; Co(s) -1.06 -0.74 0.02; Co(s) -4.08 -3.76 -0.21; H(l) -5.54 -4.40 2.85; H(l) 2.02 -1.56 1.68; C(l) 0.92 2.84 2.55"}}, "notes": ["SiH2Cl2* is bound differently on the clean face (Si to 1 Co; H to 1 Co; Cl to 1 Co), so the two faces' values are of unlike states.", "Some of the clean face's values are from a cell of another width.", "In RPBE the reactant lies above the free molecule at this structure, so barriers and rates from that state mean little there."], "doubts": ["The barrier to getting through the layer from the gas has no estimate here, and may be what limits this step.", "Some of these results are doubtful; see the notes after them."], "notes_on_the_results": {"doubts": ["On PET-MAD 6 of 56 starts of SiH2Cl2* broke up, so it may split where it reaches the slab, as most of those starts put it in a ready hole in the layer. Its state is only the lowest that stayed whole.", "In rev-vdW-DF2 1 of 3 starts of SiH2Cl2* on the clean face didn't stay as they were. The lowest of those became SiHCl2* + H*, 0.18 eV above the given state, which may be short-lived.", "On PET-MAD 21 of 112 starts of SiH2Cl2* on the clean face broke up, so it may split as it lands. Its state is only the lowest that stayed whole."]}, "run_times": ["a search for a fragment's layers with the learned potential PET-MAD (248 atoms): 10,028 s on 16 vCPUs (AMD EPYC).", "anneals by molecular dynamics, and relaxations with a learned potential, and not DFT (203 atoms): 44 s on one shared H100.", "relaxations with a learned potential, and not DFT (203 atoms): 2 s on one shared H100.", "rev-vdW-DF2 relaxation of a slab in our DFT code, 4 runs (203 atoms): 464 to 829 s each on 16 vCPUs (AMD EPYC).", "rev-vdW-DF2 single point on a slab in our DFT code, with a search for lower electronic states, 4 runs (203 to 208 atoms): 195 to 3,300 s each on 16 vCPUs (AMD EPYC, Intel Xeon).", "a search for a fragment's poses with the learned potential PET-MAD (133 atoms): 1,184 s on 16 vCPUs (AMD EPYC).", "a search for a step's saddles with the learned potential PET-MAD, 2 runs (133 to 208 atoms): 2,048 to 3,327 s each on 16 vCPUs (AMD EPYC, Intel Xeon).", "a search for a fragment's poses among spectators with the learned potential PET-MAD (208 atoms): 4,077 s on 16 vCPUs (Intel Xeon).", "rev-vdW-DF2 search for a saddle and its ends in our DFT code, with the learned potential PET-MAD choosing the steps (208 atoms): 1,059 s on 16 vCPUs (Intel Xeon).", "r²SCAN+rVV10 single point on a slab in our DFT code, with a search for lower electronic states, 2 runs (203 to 208 atoms): 231 to 494 s each on 16 vCPUs (AMD EPYC, Intel Xeon).", "optB88-vdW single point on a slab in our DFT code, with a search for lower electronic states, 2 runs (203 to 208 atoms): 55 to 72 s each on 16 vCPUs (AMD EPYC).", "RPBE single point on a slab in our DFT code, with a search for lower electronic states, 2 runs (203 to 208 atoms): 40 to 49 s each on 16 vCPUs (AMD EPYC).", "rev-vdW-DF2 force constants of an adsorbate by finite differences in our DFT code (208 atoms): 973 s on 16 vCPUs (Intel Xeon)."]}